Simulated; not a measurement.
{"formula": "Na3AcS3", "space_group": "R-3", "property": "refractive index and optical absorption", "method": {"name": "r²SCAN+rVV10 by independent particles, moved to HSE06's gap, without excitons, local fields, phonons or spin–orbit coupling", "program": "dft", "known_error": "In our tests on 54 crystals with direct gaps over 1.2 eV, it missed the refractive index measured below the gap by 3% on average, while Abbe numbers were about a quarter too high, and absorption near the edge was often only half the measured."}, "notes": ["The onsets share the error of HSE06's gap. In our tests on 150 semiconductors to which it gave 1 to 4 eV, HSE06 missed the measured gap by 0.3 eV on average, and was up to about 1 eV too narrow in ionic ones.", "The remaining notes are on the crystal's structure and ground state.", "The gap in r²SCAN+rVV10 is typically 20 to 30% too narrow, by our tests."], "values": {"refractive_index_at_long_wavelengths": 1.98, "electronic_permittivity": 3.93, "refractive_index_at_589_nm": 2.06, "refractive_index_at_589_nm_by_polarisation": {"across c": 2.06, "along c": 2.05}, "birefringence_at_long_wavelengths": 0.009, "birefringence_at_589_nm": 0.009, "abbe_number": 18, "onset_of_direct_absorption_at_1_per_μm_eV": 4.07, "onset_above_band_gap_eV": 0.07, "onset_of_direct_absorption_at_10_per_μm_eV": 4.47, "direct_absorption_at_589_nm_per_μm": 0, "efficiency_of_an_ideal_solar_cell_0.5_μm_thick_by_direct_absorption_percent": 0.0}, "structure": {"cell": {"a": 7.858, "c": 21.068}, "sites": [["Na", "18f", 0.0124, 0.2893, 0.1189], ["Ac", "6c", 0, 0, 0.3339], ["S", "18f", 0.0069, 0.3785, 0.9186]], "relaxed_in": "r²SCAN+rVV10", "starting_structure": "a calculated one from the Alexandria database"}, "ground_state": {"method": "r²SCAN+rVV10", "program": "dft", "energy_above_hull_meV_per_atom": 49, "magnetic_order": "none"}, "notes_on_the_results": {"notes": ["Every transition is moved up by 0.52 eV, which makes the least direct gap 4.01 eV, as in HSE06. That is also its band gap, to within 0.02 eV.", "The transition across r²SCAN+rVV10's least direct gap, at Γ, is allowed: its Kane energy 2|p|²/m is 2.46 eV, as a mean over polarisations (0.00 across c and 7.4 along c). Another strong transition lies only 0.14 eV higher, and isn't counted.", "Some polarisation reaches 1 per μm at 4.01 eV, and at 4.15 eV all of them do, a spread of 0.14 eV. By axis, it is first reached at 4.15 eV across c and 4.01 eV along c.", "Up to 11 eV, the mean ε₂, smoothed by 0.1 eV, has peaks of 6.4 at 5.3 eV, 5.4 at 6.5 eV and 6.5 at 7.6 eV."]}, "run_times": {"this_property": ["HSE06 single point with band energies (14 atoms, 16 k-points, bands at 4 k-points): 49 s on 16 vCPUs (Intel Xeon).", "r²SCAN+rVV10 single point with independent-particle optics, 2 runs (14 atoms, 4×4×4 k-mesh): 71 s (1 k-point for the optics, 54 empty bands) and 27 min (92 empty bands, k·p interpolation between the k-points) on 4 vCPUs (Intel Xeon).", "Together these used 2.1 vCPU-hours."]}}